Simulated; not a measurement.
{"formula": "PdPt2Zn4", "space_group": "I4/mmm", "property": "relaxed structure and formation energy", "method": {"name": "r²SCAN", "program": "our DFT code", "known_error": "On alloys and other crystals with few anions or none in our tests, it missed measured formation enthalpies by 0.05 eV per atom and volumes by 1.5% on average. Its competing phases and elements may have used any of our builds. Put on one zero, their energies agreed within 0.13 meV per atom in nine of ten, but about one magnetic run in fifty ended in another state."}, "notes": ["A learned potential took the relaxation's first steps, and DFT finished it. No distortion of lower symmetry was looked for, except any that an order of spins or orbitals brings, so the crystal may be unstable against one.", "The values with spin–orbit coupling rest on a further run, with no atom moved. All the others leave it out. In our tests on six compounds, our DFT code and VASP differed by 0.01 eV per atom on average in the coupling's effect on the formation energy.", "The hull is built from a list of measured and predicted phases of these elements, in the same method. Most of those were relaxed by a learned potential and then loosely by DFT, which in a few left the potential's cell as it was.", "In our tests the cohesive energies of 22 transition metals missed by 0.4 eV per atom on average, and a compound carries its elements' errors in proportion.", "The states at the Fermi level are averaged over about 0.1 eV.", "The formation energy is relative to fcc Pd (ferromagnetic in r²SCAN, unlike the real metal; the moments lower that metal by about 10 meV per Pd atom), fcc Pt and hcp Zn.", "Our list of phases has no other structure of this formula, so none was compared."], "caution": "Some of these results are doubtful; see the notes after them.", "structure": {"cell": {"a": 6.17, "c": 5.679}, "sites": [["Pd", "2a", 0, 0, 0], ["Pt", "4c", 0, 0.5, 0], ["Zn", "8f", 0.25, 0.25, 0.25]], "relaxed_in": "r²SCAN", "before_relaxation": {"source": "a calculated one from the Alexandria database", "space_group": "I4/mmm", "cell": {"a": 6.243, "c": 5.752}, "sites": [["Pd", "2a", 0, 0, 0], ["Pt", "4c", 0, 0.5, 0], ["Zn", "8f", 0.25, 0.25, 0.25]]}}, "values": {"formation_energy_eV_per_atom": -0.537, "energy_above_hull_meV_per_atom": 40, "cohesive_energy_eV_per_atom": 3.59, "band_gap_eV": 0.0, "states_at_fermi_level_per_eV_per_atom": 0.23, "unenhanced_sommerfeld_coefficient_mJ_per_K2_per_mol_of_atoms": 0.55, "density_g_per_cm3": 11.65, "volume_Å3_per_atom": 15.44, "magnetic_order": "none", "formation_energy_with_spin_orbit_eV_per_atom": -0.517, "band_gap_with_spin_orbit_eV": 0.0, "states_at_fermi_level_with_spin_orbit_per_eV_per_atom": 0.23, "dimensions_of_bonding": 3, "is_polar": false, "nearest_neighbours_Å": {"Pd–Zn": 2.6, "Pt–Zn": 2.6}, "neighbours": {"Pd": "8 Zn at 2.60 Å [cube]", "Pt": "8 Zn at 2.60 Å and 2 Pt at 2.84 Å", "Zn": "2 Pd at 2.60 Å, 4 Pt at 2.60 Å and 6 Zn (2 at 2.84 and 4 at 3.08 Å)"}, "shortest_distances_of_other_pairs_Å": {"Pd–Pt": 3.08}, "lowest_mixture_of_other_formulas": [{"formula": "Pt7Zn12", "space_group": "Pbam", "share_of_atoms": 0.543, "formation_energy_eV_per_atom": -0.542, "structure_is_from": "the Materials Project"}, {"formula": "PdPtZn2", "space_group": "I4/mmm", "share_of_atoms": 0.343, "formation_energy_eV_per_atom": -0.626, "structure_is_from": "our own calculations"}, {"formula": "PdZn", "space_group": "P4/mmm", "share_of_atoms": 0.114, "formation_energy_eV_per_atom": -0.596, "structure_is_from": "the Materials Project"}], "energy_above_that_mixture_meV_per_atom": 40}, "notes_on_the_results": {"notes": ["In a separate calculation of its elastic constants at 0 K, a strain lowered the structure's energy, so it came out mechanically unstable. These values are for it undistorted.", "No lower state came from starting with parallel spins.", "Its electrons could fill whole bands, but these overlap the next by at least 1.00 eV."]}, "run_times": {"relaxation_and_ground_state": ["The learned potential PET-MAD, first guess at the structure, which DFT may not use (7 atoms): 13 s on 4 vCPUs (AMD EPYC).", "Our DFT code, r²SCAN single point, 5 runs (7 atoms): from 6 s (7×7×7 k-mesh, light settings) to 11 s (7×7×7 k-mesh, spin-polarised, light settings) on 4 vCPUs (AMD EPYC), summing to 42 s.", "Our DFT code, r²SCAN relaxation (7 atoms, 7×7×7 k-mesh, 6 steps): 14 s on 4 vCPUs (AMD EPYC).", "Our DFT code, r²SCAN relaxation (7 atoms, 768 k-points, 4 steps): 8 s on 16 vCPUs (AMD EPYC).", "Our DFT code, r²SCAN single point with band energies (7 atoms, 8×8×8 k-mesh, bands at 197 k-points): 22 s on 4 vCPUs (AMD EPYC).", "Our DFT code, r²SCAN single point with density of states (7 atoms, 192 k-points, 1,536-point k-mesh for the density of states): 13 s on 4 vCPUs (AMD EPYC).", "Our DFT code, r²SCAN+SOC single point with density of states (7 atoms, 192 k-points, 1,536-point k-mesh for the density of states): 16 s on 16 vCPUs (AMD EPYC).", "Together these used 13 vCPU-minutes."]}}